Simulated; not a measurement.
{"formula": "Cs3Ge2Cl9", "space_group": "P3m1", "property": "electric field gradients and quadrupole couplings", "method": {"name": "r²SCAN+rVV10", "program": "dft", "known_error": "In our tests on 74 crystals, 83 quadrupole couplings of various elements lay typically 10% from the measured ones, and within 25% four times in five, though small ones can be far off."}, "notes": ["The gradients are for atoms at rest. Vzz is the tensor's principal value of largest size. A coupling is the size of eQVzz/h, for the isotope's tabulated quadrupole moment Q (Stone, IAEA, INDC(NDS)-0833, 2021). A site's number counts its element's sites in the structure's order.", "The remaining notes are on the crystal's structure and ground state.", "The gap of a halide in r²SCAN+rVV10 is typically 25 to 35% too narrow, by our tests."], "structure": {"cell": {"a": 7.257, "c": 9.015}, "sites": [["Cs", "1a", 0, 0, 0], ["Cs", "1b", "1/3", "2/3", 0.3307], ["Cs", "1c", "2/3", "1/3", 0.6604], ["Ge", "1a", 0, 0, 0.4647], ["Ge", "1b", "1/3", "2/3", 0.8434], ["Cl", "3d", 0.1829, 0.8171, 0.6903], ["Cl", "3d", 0.4847, 0.5153, 0.9867], ["Cl", "3d", 0.8406, 0.1594, 0.3308]], "relaxed_in": "r²SCAN+rVV10", "starting_structure": "a guess, made by putting other elements into another crystal's structure, and relaxing or resizing it with learned potentials"}, "values": {"sites": {"Cs1": {"Vzz_1e21_V_per_m2": 0.086, "asymmetry": 0.0, "isotope": "133Cs", "quadrupole_coupling_size_MHz": 0.0072, "highest_NQR_line_MHz": 0.0015}, "Cs2": {"Vzz_1e21_V_per_m2": 1.32, "asymmetry": 0.0, "isotope": "133Cs", "quadrupole_coupling_size_MHz": 0.109, "highest_NQR_line_MHz": 0.023}, "Cs3": {"Vzz_1e21_V_per_m2": 0.099, "asymmetry": 0.0, "isotope": "133Cs", "quadrupole_coupling_size_MHz": 0.0082, "highest_NQR_line_MHz": 0.0018}, "Ge1": {"Vzz_1e21_V_per_m2": -8.32, "asymmetry": 0.0, "isotope": "73Ge", "quadrupole_coupling_size_MHz": 39.4, "highest_NQR_line_MHz": 6.57}, "Ge2": {"Vzz_1e21_V_per_m2": 0.086, "asymmetry": 0.0, "isotope": "73Ge", "quadrupole_coupling_size_MHz": 0.407, "highest_NQR_line_MHz": 0.068}, "Cl1": {"Vzz_1e21_V_per_m2": 19.5, "asymmetry": 0.01, "Vzz_axis": "towards a neighbouring Ge", "isotope": "35Cl", "quadrupole_coupling_size_MHz": 38.5, "highest_NQR_line_MHz": 19.2}, "Cl2": {"Vzz_1e21_V_per_m2": 20.2, "asymmetry": 0.01, "Vzz_axis": "towards a neighbouring Ge", "isotope": "35Cl", "quadrupole_coupling_size_MHz": 39.9, "highest_NQR_line_MHz": 19.9}, "Cl3": {"Vzz_1e21_V_per_m2": 13.2, "asymmetry": 0.02, "Vzz_axis": "towards a neighbouring Ge", "isotope": "35Cl", "quadrupole_coupling_size_MHz": 26.1, "highest_NQR_line_MHz": 13.0}}}, "ground_state": {"method": "r²SCAN+rVV10", "program": "dft", "energy_above_hull_meV_per_atom": 0, "magnetic_order": "none"}, "notes_on_the_results": {"notes": ["By Löwdin's projections, Cl1's p orbital along the axis of Vzz holds 1.56 electrons, and the two across it 1.89 each on average; Cl2's p orbital along the axis of Vzz holds 1.55 electrons, and the two across it 1.89 each on average; Cl3's p orbital along the axis of Vzz holds 1.62 electrons, and the two across it 1.87 each on average. These counts move charge from anions to cations, so they compare only between sites with like neighbours, and to about 0.03 electron. In our tests such counts followed large changes of a gradient, but not always those of about 10%."]}, "run_times": {"this_property": ["r²SCAN+rVV10 single point with electric field gradients (14 atoms, 100 k-points): 38 s on 4 vCPUs (Intel Xeon).", "r²SCAN+rVV10 single point (14 atoms, 100 k-points): 40 s on 4 vCPUs (Intel Xeon).", "Together these used 5.2 vCPU-minutes."]}}